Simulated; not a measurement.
{"formula": "K(H3PO4)(H2PO4)", "space_group": "P2_1/c", "property": "band gap under pressure", "method": {"name": "r²SCAN, from cells of slightly less and more volume with the shape and atoms relaxed, at 0 K", "program": "dft", "known_error": "In our tests of r²SCAN on nine mostly stiff crystals without moments, the gap's dE/d ln V was on average 1.0 eV from the measured one and its dE/dP 7 meV per GPa, though a soft crystal's error per GPa can be many times that."}, "notes": ["The remaining notes are on the crystal's structure and ground state.", "The gap in r²SCAN is typically 20 to 30% too narrow, by our tests."], "caution": "Some of these results are doubtful; see the notes after them.", "structure": {"cell": {"a": 7.86, "b": 10.654, "c": 9.596, "beta": 114.74}, "sites": [["K", "4e", 0.2141, 0.1262, 0.1349], ["H", "4e", 0.0215, 0.708, 0.6773], ["H", "4e", 0.1247, 0.0301, 0.4504], ["H", "4e", 0.3036, 0.581, 0.3688], ["H", "4e", 0.4379, 0.077, 0.694], ["H", "4e", 0.4307, 0.7444, 0.0194], ["P", "4e", 0.1171, 0.068, 0.7285], ["P", "4e", 0.3475, 0.7221, 0.711], ["O", "4e", 0.0727, 0.4953, 0.8386], ["O", "4e", 0.0842, 0.1999, 0.7788], ["O", "4e", 0.1408, 0.7113, 0.6093], ["O", "4e", 0.2079, 0.0764, 0.6184], ["O", "4e", 0.243, 0.4996, 0.3816], ["O", "4e", 0.4008, 0.7023, 0.3575], ["O", "4e", 0.4233, 0.5835, 0.7513], ["O", "4e", 0.4571, 0.7137, 0.1257]], "relaxed_in": "r²SCAN", "starting_structure": "a calculated one from the Materials Project"}, "values": {"gap_slope_with_pressure_meV_per_GPa": 180, "gap_slope_with_log_volume_eV": -3.23, "least_direct_gap_slope_with_log_volume_eV": null, "hydrostatic_bulk_modulus_GPa": 17.9}, "ground_state": {"method": "r²SCAN", "program": "dft", "energy_above_hull_meV_per_atom": 0, "band_gap_eV": 6.38, "magnetic_order": "none"}, "notes_on_the_results": {"notes": ["With 2% less and more volume (steps of 0.02 in ln V), and the shape and atoms relaxed, the pressure changes by +0.35 and −0.36 GPa, which is a bulk modulus of 17.9 GPa. Each 1% of volume changes a by 0.32%, b by 0.48% and c by 0.23%, and the angles too.", "The r²SCAN gap changes by +64 meV when squeezed and by −65 meV when stretched, so dE/d ln V is −3.23 eV and dE/dP is 180.4 meV per GPa.", "The least direct gap changes by +58 meV when squeezed and by −69 meV when stretched. Those make no single slope. The squeezed side alone gives a dE/d ln V of −2.92 eV and the stretched side −3.46, and neither counts as a result."]}, "run_times": {"this_property": ["r²SCAN relaxation in a fixed cell, 7 runs (64 atoms, 60 k-points): from 55 s (6 steps) to 1.7 min (10 steps) on 16 vCPUs (AMD EPYC), summing to 9.1 min.", "r²SCAN single point with band energies, 3 runs (64 atoms, 20 k-points, bands at 23 k-points): 18 to 21 s each on 16 vCPUs (AMD EPYC), summing to 58 s.", "Together these used 2.7 vCPU-hours."]}}